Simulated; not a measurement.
{"formula": "CaTiIr2Ge", "space_group": "I-4m2", "property": "Mössbauer parameters", "of": {"nucleus": "193Ir"}, "method": {"name": "r²SCAN", "program": "dft", "known_error": "These runs use's own PAW data, which differ from the ground state's."}, "notes": ["Spin–orbit coupling is left out, which can move the gradients at and beside Ir. In our tests it moved some heavy elements' by next to nothing, and Bi's in Bi₂Se₃ by over half."], "structure": {"cell": {"a": 4.053, "c": 11.252}, "sites": [["Ca", "2a", 0, 0, 0], ["Ti", "2c", 0, 0.5, 0.25], ["Ir", "4e", 0, 0, 0.3851], ["Ge", "2d", 0, 0.5, 0.75]], "relaxed_in": "r²SCAN", "starting_structure": "a calculated one from the Open Quantum Materials Database"}, "values": {"sites": {"Ir": {"isomer_shift_mm_per_s": 1.78, "quadrupole_splitting_mm_per_s": -4.79, "Vzz_1e21_V_per_m2": -29.6, "asymmetry": 0.55, "Vzz_axis": "along c (towards a neighbouring Ir)"}}}, "ground_state": {"method": "r²SCAN", "program": "dft", "energy_above_hull_meV_per_atom": 85, "magnetic_order": "none"}, "notes_on_the_results": {"notes": ["The parameters are for atoms at rest. Velocities are for the γ ray of 73 keV. The splitting has the sign of eQVzz, for the ground level's tabulated quadrupole moment Q of +751 mb (Stone, IAEA, INDC(NDS)-0833, 2021).", "By Löwdin's projections in the DFT code, Ir's d orbitals hold 8.09 electrons, and dxy + dx²−y² − (dxz + dyz)/2 − dz² is +0.19, with z along the axis of Vzz. These counts move charge from anions to cations, so they compare only between sites with like neighbours, and to about 0.03 electron. A positive imbalance makes Vzz more positive, but uneven p orbitals, which aren't counted, often outweigh it.", "The isomer shift is against Ir metal, from the density at the nucleus by a straight line that is fitted to the measured shifts of 7 sites. So few sites make the known error itself unsure, and five of them are complex ions, which we calculated in salts of our own choice."]}, "run_times": {"this_property": ["r²SCAN single point with electric field gradients (5 atoms, 4,000 k-points): 52 s on 4 vCPUs (Intel Xeon).", "r²SCAN single point with electric field gradients on a coarser k-mesh as a check (5 atoms, 2,048 k-points): 37 s on 4 vCPUs (Intel Xeon).", "r²SCAN single point (5 atoms, 864 k-points): 12 s on 4 vCPUs (AMD EPYC).", "Together these used 6.7 vCPU-minutes."]}}